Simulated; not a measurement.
{"formula": "Sr4CaTe5", "space_group": "I4/mmm", "property": "lattice thermal conductivity", "of": {"temperature_K": 600}, "method": {"name": "the phonons' Boltzmann equation with three-phonon, four-phonon and isotope scattering, and wave-like tunnelling between branches, on forces from r²SCAN+rVV10", "program": "The DFT code, phono3py 4.13 and FourPhonon 1.3, with our own scripts for the force constants", "known_error": "In our test of r²SCAN near 300 K on 44 crystals that are bonded in three dimensions, it lay typically 13% above single crystals' measured values and 50% above polycrystals', and one in ten was off by a factor of 2."}, "notes": ["Sr and Ca are ordered here on sites with like surroundings, over which a real sample may mix them at random. The conductivity is the ordered model's. Scattering by disorder is left out, so the disordered alloy's may be several times lower, above all where it mixes unlike masses.", "The conductivity is a mean over directions, for the perfect lattice as it is at 0 K, whether or not that survives to this temperature.", "The force constants were fitted to the forces in 82 randomly displaced supercells, with Born charges found by perturbation theory with r²SCAN.", "The strongest bonds set the cubic forces' share, which says little of a loosely held atom.", "The carriers' medians are weighted by the heat that each mode carries, and that of the free path needn't be the product of the other two. These medians follow whichever modes still carry the heat, so more scattering can raise them.", "Branches are counted from the lowest at each wavevector.", "The phonons' mesh has 1,014 wavevectors, and a listed mode's share of the heat is that of all its equivalent wavevectors together. The modes nearest Γ also stand for the longer waves that the mesh misses, so their shares, and those of the lowest frequencies, depend on the mesh. The four-phonon rates are sampled at random, so the lifetime and share of a mode that is scattered mostly that way can be far off.", "Tunnelling between branches is in the conductivity, and is left out of the shares of the heat and of the medians.", "An element's sites are numbered in the order in which the structure lists them.", "Wavevectors q are in the reciprocal axes of the conventional cell.", "The values leave out spin–orbit coupling.", "The remaining notes are on the crystal's structure and ground state.", "The gap in r²SCAN+rVV10 is typically 20 to 30% too narrow, by our tests.", "With spin–orbit coupling a gap in r²SCAN+rVV10 is usually too narrow, so it needn't be nearer the real one than the gap without."], "values": {"conductivity_W_per_m_K": 3.4, "conductivity_by_axis_W_per_m_K": {"a": 3.8, "b": 3.8, "c": 2.8}, "isotopically_pure_conductivity_W_per_m_K": 3.5, "conductivity_in_100_nm_grains_W_per_m_K": 2.6, "conductivity_by_axis_within_one_100_nm_grain_W_per_m_K": {"a": 2.9, "b": 2.9, "c": 2.0}, "frequency_below_which_heat_is_carried_in_100_nm_grains_cm-1": {"50%": 62, "90%": 96}, "percent_of_heat_by_the_lowest_three_branches_in_100_nm_grains": 35, "lattice_thermal_diffusivity_mm2_per_s": 3.0, "isochoric_heat_capacity_MJ_per_m3_K": 1.14, "heat_carriers": {"median_free_path_nm": 13, "median_speed_km_per_s": 1.8, "median_lifetime_ps": 6.7, "percent_of_heat_capacity_that_carries_half_the_heat": 5.4}, "frequency_below_which_heat_is_carried_cm-1": {"50%": 53, "90%": 93}, "percent_of_heat_by_frequency_cm-1": {"0 to 20": 16, "20 to 40": 21, "40 to 60": 21, "60 to 80": 22, "80 to 100": 15, "100 to 120": 3, "over 120": 2}, "percent_of_heat_by_branch": {"1": 23, "2": 13, "3": 11, "4": 5, "5": 5, "6": 4, "7 to 30": 37}, "modes_that_carry_the_most_heat": [{"branch": 1, "at": "q = (1/13, 0, 0)", "equivalent_wavevectors": 4, "frequency_cm-1": 10, "speed_km_per_s": 1.8, "lifetime_ps": 280, "percent_of_heat": 3.0}, {"branch": 3, "at": "q = (1/13, 0, 1/3)", "equivalent_wavevectors": 8, "frequency_cm-1": 23, "speed_km_per_s": 3.5, "lifetime_ps": 48, "percent_of_heat": 2.9}, {"branch": 1, "at": "q = (1/13, 1/13, 1/3)", "equivalent_wavevectors": 8, "frequency_cm-1": 15, "speed_km_per_s": 1.8, "lifetime_ps": 190, "percent_of_heat": 2.5}, {"branch": 2, "at": "q = (0, 0, 1/3)", "equivalent_wavevectors": 2, "frequency_cm-1": 6, "speed_km_per_s": 1.8, "lifetime_ps": 720, "percent_of_heat": 1.8}, {"branch": 1, "at": "q = (0, 0, 1/3)", "equivalent_wavevectors": 2, "frequency_cm-1": 6, "speed_km_per_s": 1.8, "lifetime_ps": 720, "percent_of_heat": 1.8}, {"branch": 1, "at": "q = (1/13, 1/13, 0)", "equivalent_wavevectors": 4, "frequency_cm-1": 14, "speed_km_per_s": 1.7, "lifetime_ps": 210, "percent_of_heat": 1.6}, {"branch": 1, "at": "q = (1/13, 1/13, 2/3)", "equivalent_wavevectors": 8, "frequency_cm-1": 19, "speed_km_per_s": 1.8, "lifetime_ps": 130, "percent_of_heat": 1.5}, {"branch": 2, "at": "q = (1/13, 1/13, 0)", "equivalent_wavevectors": 4, "frequency_cm-1": 14, "speed_km_per_s": 1.8, "lifetime_ps": 160, "percent_of_heat": 1.2}], "heat_capacity_weighted_anharmonic_linewidth_percent_of_frequency": 3.5, "that_linewidth_without_four_phonon_scattering_percent": 1.7, "cubic_forces_at_classical_thermal_displacements_percent_of_harmonic": 26, "four_phonon_percent_of_heat_carrying_phonons_scattering": 22, "tunnelling_percent_of_conductivity": 8}, "structure": {"cell": {"a": 4.676, "c": 33.005}, "sites": [["Sr", "4e", 0, 0, 0.199], ["Sr", "4e", 0, 0, 0.4011], ["Ca", "2a", 0, 0, 0], ["Te", "2b", 0, 0, 0.5], ["Te", "4e", 0, 0, 0.0974], ["Te", "4e", 0, 0, 0.3002]], "relaxed_in": "r²SCAN+rVV10", "starting_structure": "a calculated one from the Alexandria database"}, "ground_state": {"method": "r²SCAN+rVV10", "program": "dft", "energy_above_hull_meV_per_atom": 10, "magnetic_order": "none"}, "notes_on_the_results": {"notes": ["The conductivity would be 35% higher without four-phonon scattering, and 1% lower in the relaxation-time approximation.", "Our own correction for the longest sound waves, which phono3py's mesh samples poorly, gives 5% of the conductivity.", "The grains' walls are taken to scatter every phonon. The conductivity in grains includes 0.28 W/(m K) of tunnelling, which was calculated again with the walls' scattering added to the modes' widths. The values by axis within one grain include tunnelling.", "Tunnelling isn't calculated again for the mean values without four-phonon scattering and with one isotope of each element, but is held at 0.28 W/(m K).", "By the fitted force constants, the lowest optical mode at Γ is 32 cm⁻¹, moving the atoms mostly perpendicular to c, with 59% of its kinetic energy on Te (42% on Te2 and 17% on Te3) and 41% on Sr (30% on Sr2 and 11% on Sr1); and the lowest mode of the waves that double the cell, at the zone-boundary point q = (0, 0, 1), is 18 cm⁻¹, moving the atoms mostly perpendicular to c, with 59% of its kinetic energy on Te (44% on Te3 and 15% on Te2) and 41% on Sr (30% on Sr1 and 11% on Sr2). Under 40 cm⁻¹ the fit can be off by tens of cm⁻¹, and can hide a weak instability. A mode can be low because its atoms are heavy, so these shares needn't show which atom is held most loosely.", "A separate calculation of its harmonic spectrum, by frozen waves, found no imaginary mode at its own wavevectors."]}, "run_times": {"this_property": ["Drawing of randomly displaced supercells: 1 s on 4 vCPUs (Intel Xeon).", "r²SCAN+rVV10 single point, 86 runs: from 7 s (50 atoms, 3 k-points) to 37 s (50 atoms, 18 k-points) on 16 vCPUs (AMD EPYC), summing to 18 min.", "r²SCAN DFPT permittivity and Born charges with their ground state (10 atoms, 49 k-points, further k-points of its own for the field's response): 20 s on 16 vCPUs (AMD EPYC).", "phono3py and FourPhonon, phonon Boltzmann transport with three-phonon scattering and randomly sampled four-phonon processes, after a fit of force constants to given forces (10 atoms, 1,014 three-phonon q-points): 3.9 min on 16 vCPUs (AMD EPYC).", "Together these used 5.9 vCPU-hours."]}}